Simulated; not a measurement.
{"formula": "MoO3", "space_group": "Pnma", "property": "the band gap in LAK, TASK, mTASK or HLE17, semilocal stand-ins for a hybrid", "method": {"name": "a meta-GGA made for gaps, starting from the crystal as relaxed in r²SCAN+rVV10", "program": "VASP 6.6.1", "settings": {"functional": "HLE17"}, "run_in": "HLE17", "in_general": "Each meta-GGA is self-consistent on the ground state's structure and magnetic order, without spin–orbit coupling. In our tests against measured gaps, mean errors for s–p semiconductors and wide-gap insulators were: TASK +0.1 and −0.5 eV, mTASK +0.4 and +0.5, LAK −0.2 and −2.4, HLE17 −0.3 and −1.7, and r²SCAN −0.6 and −2.5. All were low for oxides with empty d shells, and TASK averaged −0.7 in oxides and fluorides. VASP gives the levels, and our own scripts find the band edges. Any check in GPAW calls Libxc through a wrapper of our own for LAK and HLE17, and makes some of its PAW files afresh.", "caveats": ["HLE17's authors scaled its exchange and correlation empirically, partly to match semiconductors' measured band gaps, and this crystal may have been among those used."]}, "structure": {"cell": {"a": 13.766, "b": 3.677, "c": 3.907}, "sites": [["Mo", "4c", 0.105, 0.25, 0.0779], ["O", "4c", 0.0889, 0.25, 0.5205], ["O", "4c", 0.2256, 0.25, 0.0345], ["O", "4c", 0.4338, 0.25, 0.4999]], "relaxed_in": "r²SCAN+rVV10", "starting_structure": "a measured one from the Crystallography Open Database"}, "values": {"band_gap_in_HLE17_in_eV": 2.07, "excess_of_the_least_direct_gap_over_the_band_gap_in_HLE17_in_eV": 0.86}, "notes_on_the_results": {"notes": ["Band gap in HLE17, by VASP, on the structure that r²SCAN+rVV10 gave: 2.07 eV, indirect, from the zone-boundary point k = (0, 0.5, 0.5) to Γ. The least direct gap is 2.93 eV, at Γ. Here k is in the reciprocal axes of the conventional cell.", "Band gap in r²SCAN+rVV10 itself, by our DFT code in the ground state: 2.32 eV, indirect, from the zone-boundary point k = (0, 0.5, 0.5) to Γ."]}, "run_times": {"this_calculation": ["VASP, HLE17 ground state and band-edge search (16 atoms, 50 k-points): 3.2 min on 16 vCPUs (Intel Xeon)."]}}